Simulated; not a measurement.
{"formula": "B6O", "space_group": "R-3m", "property": "relaxed structure and ground state", "method": {"name": "r²SCAN", "program": "VASP 6.6.1", "in_general": "The crystal is relaxed with density functional theory in VASP, a plane-wave PAW code, using r²SCAN, a meta-GGA functional, with spin. DFT starts from a learned potential's guess (PET-MAD or PET-OMat) where that lies near the starting structure, and from the starting structure too where the guess goes far. A few collinear magnetic orders are tried wherever a moment survives, and the relaxation keeps the starting symmetry unless such an order lowers it. All this is at 0 K, for perfectly ordered crystals, without zero-point energy, spin–orbit coupling, a Hubbard U or long-range dispersion forces. VASP gives the energies, forces and stresses, and our own optimiser moves the atoms and the cell, with the stress corrected for the finite cutoff."}, "structure": {"cell": {"a": 5.373, "c": 12.276}, "sites": [["B", "18h", 0.1104, 0.8896, 0.3874], ["B", "18h", 0.1582, 0.8418, 0.1404], ["O", "6c", 0, 0, 0.1219]], "relaxed_in": "r²SCAN", "starting_structure": "a measured one from the Crystallography Open Database", "before_relaxation": {"space_group": "R-3m", "cell": {"a": 5.374, "c": 12.331}, "sites": [["B", "18h", 0.1123, 0.8877, 0.3877], ["B", "18h", 0.152, 0.848, 0.138], ["O", "6c", 0, 0, 0.125]]}}, "values": {"volume_Å3_per_atom": 7.31, "density_g_per_cm3": 2.62, "formation_energy_eV_per_atom": -0.747, "cohesive_energy_eV_per_atom": 6.43, "band_gap_eV": 2.12, "least_direct_gap_eV": 2.12, "magnetic_order": "none"}, "measured": ["Measured at an unlisted temperature: a = 5.374 Å and c = 12.331 Å (AIP Conference Proceedings 231, 201, 1991; COD 1540089). The relaxed volume is 0.5% smaller. In the measured cell, the relaxed fractional coordinates put every atom within 0.07 Å of its measured place."], "notes_on_the_results": {"notes": ["Relaxed B₆O: space group R-3m, 14 atoms in the primitive cell, 7.31 Å³ per atom, 2.62 g/cm³", "Neighbours: B1 has 6 B (1 at 1.69, 4 at 1.78 and 1 at 1.81 Å). B2 has 1 O at 1.49 Å and 5 B (2 at 1.75, 2 at 1.78 and 1 at 1.81 Å). O has 3 B at 1.49 Å.", "Formation energy: −0.747 eV per atom, from α-rhombohedral B (space group R-3m) and O₂ molecules.", "Magnetism: no moments survive from a start with parallel spins.", "Band gap (r²SCAN): 2.12 eV, direct, at the zone-boundary point k = (0, 0, 1.5). Here k is in the reciprocal axes of the conventional cell."]}, "run_times": {"this_calculation": ["VASP, r²SCAN single point, 2 runs (14 atoms): 45 s (4×4×4 k-mesh, spin-polarised, light settings) and 67 s (6×6×6 k-mesh) on 4 vCPUs (Intel Xeon).", "The learned potential PET-OMat, finite-difference Hessian to precondition DFT's relaxation (14 atoms): 9 s on 4 vCPUs (Intel Xeon).", "VASP, r²SCAN relaxation (14 atoms, 4×4×4 k-mesh, 2 steps): 75 s on 4 vCPUs (Intel Xeon).", "VASP, r²SCAN single point with band energies (14 atoms, 108 k-points, bands at 68 k-points): 97 s on 4 vCPUs (Intel Xeon).", "Together these used 20 vCPU-minutes."]}}